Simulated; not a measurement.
{"formula": "Co2Mn3Cr3O16", "space_group": "Cm", "property": "magnetic moments under pressure", "method": {"name": "r²SCAN+U (U = 2.3 eV on Co, 1.7 eV on Mn and 1 eV on Cr), from cells of slightly less and more volume with the shape and atoms relaxed, at 0 K", "program": "dft", "known_error": "In our tests of r²SCAN on three strongly magnetic metals, the net moment's fall with pressure was within 12% of the measured one in two of them, but three times too small in YFe₂, and in 29 crystals whose d ln m/d ln V was 1 or more, another meta-GGA found no magnetic order in half, and typically differed by a factor of two in the rest."}, "notes": ["The remaining notes are on the crystal's structure and ground state.", "r²SCAN+U can choose the wrong magnetic order, or give one to a crystal that really has none."], "caution": "The crystal's structure or ground state is in some doubt; see the notes after the results.", "values": {"log_moment_slope_with_log_volume": 0.62, "hydrostatic_bulk_modulus_GPa": 149}, "structure": {"cell": {"a": 9.849, "b": 5.683, "c": 8.542, "beta": 90.41}, "sites": [["Co", "2a", 0, 0, 0], ["Co", "2a", 0.3355, 0, 0.5025], ["Mn", "2a", 0.4959, 0, 0.2332], ["Mn", "4b", 0.0791, 0.2459, 0.7286], ["Cr", "2a", 0.8283, 0, 0.7188], ["Cr", "4b", 0.2458, 0.2536, 0.2204], ["O", "2a", 0.0011, 0, 0.612], ["O", "2a", 0.1445, 0, 0.8581], ["O", "2a", 0.1953, 0, 0.3593], ["O", "2a", 0.3332, 0, 0.1146], ["O", "2a", 0.4933, 0, 0.6185], ["O", "2a", 0.6622, 0, 0.8354], ["O", "2a", 0.6643, 0, 0.3389], ["O", "2a", 0.8393, 0, 0.1265], ["O", "4b", 0.0839, 0.2446, 0.1227], ["O", "4b", 0.2525, 0.2474, 0.6196], ["O", "4b", 0.405, 0.2167, 0.3615], ["O", "4b", 0.4266, 0.2867, 0.8576]], "relaxed_in": "r²SCAN+U (U = 2.3 eV on Co, 1.7 eV on Mn and 1 eV on Cr)", "starting_structure": "a calculated one from the Materials Project"}, "ground_state": {"method": "r²SCAN+U", "program": "dft", "energy_above_hull_meV_per_atom": 145, "magnetic_order": "ferrimagnetic", "kind_of_order_is_decided_in_this_method": false}, "notes_on_the_results": {"notes": ["With 2% less and more volume (steps of 0.02 in ln V), and the shape and atoms relaxed, in the same magnetic order, the pressure changes by +3.13 and −2.84 GPa, which is a bulk modulus of 149 GPa. Each 1% of volume changes a by 0.26%, b by 0.27% and c by 0.48%, and the angles too.", "The integral of the spin density's size, which is 0.76 μB per atom, changes by −1.18% when squeezed and by +1.31% when stretched, so d ln m/d ln V is 0.62. The net moment doesn't change.", "The remaining notes are on the crystal's structure and ground state.", "The magnetic order is undecided, since the lowest states are too close to rank with confidence.", "The crystal comes out as a metal with its U, which suits insulators: a U favours moments, and an order of charges or orbitals that would open a gap can be missed."]}, "run_times": {"this_property": ["r²SCAN+U relaxation in a fixed cell, 7 runs (24 atoms, 360 k-points, spin-polarised): from 2.6 min (4 steps) to 6.5 min (7 steps) on 16 vCPUs, summing to 30 min."]}}